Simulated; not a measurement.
{"material": "amorphous Al₈₇Mg₁₃ oxide", "nominal_atomic_percent": {"Al": 35.73, "Mg": 5.34, "O": 58.93}, "how_its_cells_were_made": "The learned potential PET-MAD-S 1.6 cooled 6 melts of about 101 atoms (starting temperature 3100 to 3500 K) at 68 to 77 K/ps, with its pressure corrected to DFT's, to 45% of their starting temperature, and then to 300 K in a few ps. VASP, in r²SCAN+rVV10 without spin, then relaxed each glass's atoms and volume at 0 K. Springs kept the hot anions from pairing. So fast a quench leaves more disorder than a real glass has, and the composition may really crystallise or unmix.", "cell": "Number 3 of 6. One cell's values scatter about the glass's.", "atoms_in_the_cell": {"Al": 36, "Mg": 5, "O": 59}, "structure": {"method": "A learned potential's quench, last relaxed in r²SCAN+rVV10 by our DFT code.", "cubic_cell_side_angstrom": 10.314, "positions_angstrom": {"Al": [[6.22, 5.06, 2.27], [10.25, 4.26, 4.21], [0.12, 2.19, 1.9], [7.77, 3.63, 5.71], [8.23, 10.12, 2.61], [4.64, 8.45, 9.08], [1.29, 7.42, 1.2], [7.32, 9.25, 8.65], [6.99, 8.19, 1.1], [4.37, 6.17, 0.66], [9.48, 7.01, 9.15], [4.81, 2.98, 3.85], [0.48, 8.06, 6.49], [3.43, 0.36, 7.11], [2.14, 9.03, 3.74], [1.34, 2.43, 6.73], [2.65, 0.28, 1.14], [8.12, 9.11, 5.48], [5.68, 8.25, 6.22], [5.41, 5.46, 5.11], [8.48, 6.21, 6.01], [8.47, 1.77, 10.31], [2.77, 4.62, 5.62], [9.21, 4.0, 8.43], [6.39, 2.02, 8.13], [2.37, 1.64, 3.95], [9.73, 7.35, 3.3], [5.89, 0.56, 0.56], [9.66, 1.44, 4.75], [9.42, 4.8, 1.12], [5.92, 0.97, 5.7], [1.83, 8.6, 8.95], [9.77, 0.28, 7.75], [3.1, 7.65, 5.96], [3.51, 3.27, 8.49], [3.49, 6.6, 3.3]], "Mg": [[1.03, 2.41, 9.58], [2.25, 5.72, 8.71], [6.49, 3.73, 0.02], [3.41, 3.06, 1.12], [5.02, 9.83, 3.48]], "O": [[2.03, 7.26, 7.37], [9.55, 7.03, 7.35], [9.63, 8.29, 5.04], [9.14, 0.92, 1.64], [0.43, 3.34, 7.99], [0.63, 1.53, 3.58], [0.91, 7.18, 9.7], [2.55, 1.34, 5.69], [6.36, 9.64, 5.21], [0.1, 3.92, 2.51], [4.71, 6.76, 6.06], [0.62, 9.3, 7.84], [3.32, 9.51, 8.58], [5.93, 6.81, 1.29], [5.07, 5.91, 3.45], [8.51, 0.21, 4.31], [3.89, 6.89, 9.46], [4.19, 1.04, 0.78], [3.75, 8.28, 3.63], [10.14, 6.4, 1.7], [8.36, 8.31, 2.45], [2.6, 3.94, 9.85], [1.29, 3.69, 5.29], [9.3, 5.34, 9.6], [4.91, 4.52, 1.03], [9.01, 3.06, 4.65], [9.57, 5.88, 4.47], [10.27, 1.27, 6.37], [5.7, 9.07, 0.03], [3.23, 2.93, 3.09], [6.87, 2.0, 0.83], [9.72, 0.98, 9.28], [5.08, 1.03, 7.23], [8.19, 8.15, 9.81], [2.57, 6.15, 4.75], [0.95, 8.21, 2.8], [4.39, 4.01, 5.26], [6.27, 3.64, 3.32], [2.92, 4.47, 7.33], [7.31, 7.55, 5.83], [7.03, 2.2, 6.37], [5.22, 3.15, 8.82], [2.02, 9.06, 0.48], [7.68, 4.82, 1.34], [2.77, 0.17, 2.97], [9.72, 3.08, 0.4], [6.91, 0.58, 9.17], [6.53, 9.91, 2.08], [8.31, 9.74, 7.2], [5.02, 1.32, 4.28], [1.74, 8.7, 5.37], [7.82, 2.98, 8.9], [1.63, 1.7, 1.02], [5.97, 8.39, 7.94], [2.53, 1.79, 8.08], [8.68, 4.61, 6.88], [4.06, 9.17, 6.19], [7.05, 5.15, 5.32], [2.87, 6.48, 1.64]]}}, "density": {"method": "The volume that VASP's r²SCAN+rVV10 gave after the learned potential's quench.", "known_error": "It was 4% from the measured density (root mean square) in 45 oxide glasses and dense films.", "g_per_cm3": 3.08}, "thermal_conductivity": {"method": "Calculated by the harmonic theory of Allen and Feldman, in r²SCAN+rVV10 without spin, by our plane-wave PAW DFT code. That relaxed the cell's atoms again at its volume, to 0.003 eV/Å, and found its force constants by perturbation theory, at 500 eV and Γ. They were interpolated to 4×4×4 wavevectors, with the long-ranged forces of the Born charges. A mode's diffusivity sums its couplings to the others by the heat flux, and we gave that sum's delta function a Gaussian's standard deviation of 1.5 meV, which is four spacings of the lower half of the modes. The modes have Bose–Einstein statistics, and the structure is frozen at every temperature. Anharmonicity, the long free paths of sound waves, any electrons' heat and a film's interfaces are left out.", "known_error": "It usually reads low, and it failed its check on films. For about 55 bulk oxide glasses at room temperature, it gave a median 0.8 of the measured value, and 0.65 to 1.1 for eight in ten. About a quarter of those were measured as diffusivities, which we multiplied by our own heat capacities. For 19 oxide and nitride films the median was 0.8 too, but that range was 0.5 to 1.6, and it predicted the changes between one laboratory's films no better than assuming none. In–Zn and In–Ga–Zn oxides read 0.45 to 0.75, and no oxide of Hf or Zr could be checked. Other temperatures are nearly unchecked, and the cold values can be much lower still, as Si₃N₄'s was at 100 K.", "cautions": ["Some of these results are doubtful; see the notes after them."], "at_300_k_w_per_m_k": 1.52, "along_x_y_and_z_at_300_k_w_per_m_k": [1.62, 1.4, 1.55], "by_temperature_w_per_m_k": {"100 K": 0.563, "150 K": 0.91, "200 K": 1.18, "250 K": 1.38, "300 K": 1.52, "400 K": 1.71, "500 K": 1.82, "600 K": 1.88}, "notes_on_the_results": {"cautions": ["In this cell, halving or doubling the Gaussian changes the value at 100 K by 11%."]}}, "dielectric_response": {"method": "Perturbation theory in r²SCAN+rVV10 by our DFT code, on a shifted 2×2×2 mesh, with the ions' part from the harmonic modes at Γ. One soft mode can dominate that part in a cell.", "known_error": "These weren't themselves checked against measurements. In 356 oxide cells both constants were a median 2% above those of a method in VASP, whose static constant erred by about 25% against measured oxides. That one was 1.6 to 1.8 times too high for five of nine films with much La or Zr, and only 0.4 to 0.6 of the four highest measured constants, those of Nb₂O₅, SrTa₂O₆, LaLuO₃ and a bismuth borate.", "electronic_dielectric_constant": 2.77, "static_dielectric_constant": 8.12, "mean_born_charges_e": {"Al": 2.71, "Mg": 2.04, "O": -1.83}}, "run_times": ["r²SCAN+rVV10 relaxation, perturbation theory with a field and Allen–Feldman sums in our DFT code (100 atoms): 324 s on 16 vCPUs (AMD EPYC)."]}